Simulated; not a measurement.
{"material": "ZrO2 with Ca on 6.25% of the cation sites and compensating vacancies on 3.12% of the O sites, as a (001) film at 0% biaxial strain", "wanted": "its permittivity, stiffness and piezoelectric constants", "series": ["ZrO2 with n Ca on cation sites and n anion vacancies, in a cell of 32 formula units, as a (001) film at 0% strain: the number n changes", "Fluorite oxides with 2 Ca on cation sites and 2 anion vacancies, in a cell of 32 formula units, as a (001) film at 0% strain: the host changes", "ZrO2 with 2 X on cation sites and 2 anion vacancies, in a cell of 32 formula units, as a (001) film at 0% strain: the element X changes", "ZrO2 with 2 Ca on cation sites and 2 anion vacancies, in a cell of 32 formula units, as a (001) film: the strain changes"], "method": "Plane-wave PAW DFT in our DFT code, at 0 K, in a neutral periodic cell of 32 formula units, Zr30Ca2O62, with a smooth cutoff centred at 570 eV (510 in HSE06). Structures were searched with the learned potential PET-MAD, and relaxed on the forces of r²SCAN+rVV10. The cations are in one fixed quasi-random arrangement. Vacancies and guest anions are on the lowest sites that a search of each stress-free phase found. The search for the tetragonal phase leans against forms in which Hf and Zr lose their eighth bond, so such a form can lie lower. The film is a bulk cell with no surfaces, whose plane is held at this strain from the same composition's stress-free polar phase (positive is tensile). It can stretch and shear out of that plane. The other phases are clamped to that plane, each in the lowest of the orientations that fit it best. One that wasn't found may last in an orientation that fits less well. Values in r²SCAN, PBEsol and LDA are each relaxed again in that functional, on its own lattice. Gaps are between the last filled and the first empty level on four k-points that include Γ, after a search for lower electronic states, and HSE06's are on the r²SCAN+rVV10 structures. Optical permittivities and Born charges are by perturbation theory, on k-points that our DFT code refines. The ions' harmonic response, the stiffness and the Berry phases are by finite differences on the k-point (¼, ¼, ¼).", "definitions": "Permittivities are relative and at fixed strain, stiffnesses are at fixed field, and piezoelectric constants are the proper ones. All are those of one domain, with no part from moving walls, hopping defects or a change of phase. Axes 1, 2 and 3 are x, y and z, which lie along or near each cell's a, b and c. In the polar phase a is the long axis, and c points along the polarisation as counted from the fluorite structure. The tetragonal phase has a cell like the fluorite's, and its fourfold axis is that of its largest shift, which is usually a. d33f is along the normal of the film, with the plane across it clamped. A mean is a third of the trace. Stiffnesses are the slopes of the stress in the strained state, and C13 is that of σ3. The effective polar frequency is that at which one vibration with all the Born charges' strength would give the ions' part of the permittivity. The shifts are means along axis 3, for a field or a strain along it, and linearity is tested only there. Coordinations are Hoppe's effective ones.", "known_errors": ["Mean errors of r²SCAN+rVV10 against measurements at room temperature, with marks that were set beforehand: monoclinic and polar fluorites' static permittivity, 17% on 4 values (mark 25%); bulk yttria-stabilised zirconia's static permittivity, 21% on 4 values (mark 20%) and 44% on 1 change with doping, which misses; doped tetragonal and cubic films' static permittivity, 41% on 6 values (mark 25%), which misses; yttria-stabilised zirconia's optical permittivity, 9% on 1 value (mark 10%).", "For HfO2 and its alloys alone, the sizes were off by these amounts: static permittivity −31 to +145% (8 values).", "For ZrO2 and its alloys alone, the sizes were off by these amounts: static permittivity −11 to +27% (6 values); optical permittivity +9% (1 value).", "Laboratories differ by up to about half on these permittivities. Stiffnesses, piezoelectric constants, strained films and uncompensated vacancies weren't checked against measurements.", "Against denser k-meshes, in one or two doped cells, the semilocal permittivities, stiffnesses and e33 moved by 0.2% at most, and the shears' e by under 2%, but the one k-point splits tetragonal HfO2's two equal principal values by up to 6%.", "In 16 polar cells VASP, along our DFT code's patterns of shifts, differed on average by 2.9% in the ions' part of ε33, 3.7% in e33 and 0.6% in C33.", "In 3 doped hafnias, the standard deviation between two or three quasi-random arrangements was 0 to 2% in the monoclinic phase's mean static permittivity, 1 to 5% in the polar one's, 18 to 39% in the tetragonal one's and 7 to 43% in e33.", "In 5 doped zirconias, the standard deviation between two or three quasi-random arrangements was 0 to 1% in the monoclinic phase's mean static permittivity, 1 to 10% in the polar one's, 2 to 7% in the tetragonal one's and 3 to 32% in e33."], "doubts": ["Some of these results are doubtful; see the notes after them."], "phases": {"polar orthorhombic (Pca2₁)": {"mean_static_permittivity": {"r²SCAN+rVV10": 30.3, "r²SCAN": 31.0, "PBEsol": 31.4}, "static_permittivity_normal_to_the_film": {"r²SCAN+rVV10": 38.8, "r²SCAN": 39.1, "PBEsol": 38.7}, "static_permittivity_11_22_33": {"r²SCAN+rVV10": [23.0, 29.1, 38.8], "r²SCAN": [23.5, 30.4, 39.1], "PBEsol": [24.5, 31.0, 38.7]}, "mean_optical_permittivity": {"r²SCAN+rVV10": 4.92, "r²SCAN": 4.9, "PBEsol": 5.37}, "e33_C_per_m2": {"r²SCAN+rVV10": 0.19, "r²SCAN": 0.16, "PBEsol": 0.17}, "e31_C_per_m2": {"r²SCAN+rVV10": 0.83, "r²SCAN": 0.4, "PBEsol": 0.69}, "e32_C_per_m2": {"r²SCAN+rVV10": -0.96, "r²SCAN": -1.1, "PBEsol": -0.85}, "e15_C_per_m2": {"r²SCAN+rVV10": 0.16, "r²SCAN": 0.11, "PBEsol": 0.14}, "e24_C_per_m2": {"r²SCAN+rVV10": 0.8, "r²SCAN": 0.8, "PBEsol": 0.82}, "d33f_pm_per_V": {"r²SCAN+rVV10": 0.54, "r²SCAN": 0.45, "PBEsol": 0.48}, "C11_C22_C33_GPa": {"r²SCAN+rVV10": [333, 409, 404], "r²SCAN": [321, 401, 397], "PBEsol": [325, 393, 388]}, "C23_C13_C12_GPa": {"r²SCAN+rVV10": [136, 112, 133], "r²SCAN": [132, 105, 126], "PBEsol": [133, 110, 130]}, "C44_C55_C66_GPa": {"r²SCAN+rVV10": [71, 63, 83], "r²SCAN": [70, 60, 81], "PBEsol": [68, 60, 79]}, "gap_eV": {"r²SCAN+rVV10": 4.22, "r²SCAN": 4.23, "PBEsol": 3.72, "HSE06": 5.34}, "lattice_constants_A": {"r²SCAN+rVV10": [5.221, 5.091, 5.136], "r²SCAN": [5.239, 5.101, 5.147], "PBEsol": [5.206, 5.079, 5.123]}, "no_value": {"LDA": "Its stress-free polar phase wasn't found, so the film has no plane."}, "what_explains_them_in_r²SCAN+rVV10": {"angles_deg": [89.2, 89.6, 90.0], "volume_per_cation_site_A3": 34.12, "density_g_per_cm3": 5.792, "by_element": {"Ca": {"coordination": 6.9, "bond_A": 2.374, "bader_charge_e": 1.6, "mean_born_charge_e": 2.52, "shift_against_O_pm_per_MV_per_cm": 1.58, "shift_against_O_pm_per_percent_of_strain": -0.62}, "Zr": {"coordination": 6.6, "bond_A": 2.144, "bader_charge_e": 2.69, "mean_born_charge_e": 5.35, "shift_against_O_pm_per_MV_per_cm": 1.54, "shift_against_O_pm_per_percent_of_strain": -0.06}, "O": {"coordination": 3.4, "bond_A": 2.151, "bader_charge_e": -1.35, "mean_born_charge_e": -2.67}}, "mean_stress_in_the_plane_GPa": 0.0, "anions'_mean_polar_shift_A": 0.179, "vacancies'_and_guest_anions'_sites": [{"what": "anion vacancy", "bonded_sites": ["Zr", "Zr", "Zr"], "nearest_dopant_A": 4.4, "nearest_vacancy_A": 5.8}, {"what": "anion vacancy", "bonded_sites": ["Ca", "Zr", "Zr"], "nearest_dopant_A": 2.1, "nearest_vacancy_A": 5.8}], "effective_polar_frequency_per_cm": 266, "ions'_part_of_the_permittivity_33": {"linear": 33.9, "between fields of ±1 MV/cm": 34.9}, "with_the_ions_clamped": {"e33_C_per_m2": 0.43, "C33_GPa": 440}, "ions'_part_of_e33_C_per_m2": {"linear": -0.24, "between strains of ±0.5%": -0.24}}}, "tetragonal (P4₂/nmc)": {"orientation": "It has its fourfold axis along the film's normal.", "static_permittivity_normal_to_the_film": {"r²SCAN+rVV10": 29.0, "r²SCAN": 30.0, "PBEsol": 30.8}, "static_permittivity's_principal_values": {"r²SCAN+rVV10": [27.0, 31.1, 39.3], "r²SCAN": [28.0, 31.7, 39.7], "PBEsol": [28.7, 32.1, 39.7]}, "mean_optical_permittivity": {"r²SCAN+rVV10": 4.95, "r²SCAN": 4.93, "PBEsol": 5.4}, "gap_eV": {"r²SCAN+rVV10": 4.39, "r²SCAN": 4.39, "PBEsol": 3.87, "HSE06": 5.52}, "lattice_constants_A": {"r²SCAN+rVV10": [5.221, 5.091, 5.137], "r²SCAN": [5.239, 5.101, 5.151], "PBEsol": [5.206, 5.079, 5.123]}, "share_of_Hf_and_Zr_with_eight_bonds_of_those_that_vacancies_allow": {"r²SCAN+rVV10": 0.44, "r²SCAN": 0.36, "PBEsol": 0.4}, "no_value": {"LDA": "Its stress-free polar phase wasn't found, so the film has no plane."}, "what_explains_them_in_r²SCAN+rVV10": {"angles_deg": [88.8, 90.3, 90.0], "volume_per_cation_site_A3": 34.13, "density_g_per_cm3": 5.791, "by_element": {"Ca": {"coordination": 6.9, "bond_A": 2.377, "bader_charge_e": 1.6, "mean_born_charge_e": 2.5, "shift_against_O_pm_per_MV_per_cm": 1.04}, "Zr": {"coordination": 6.7, "bond_A": 2.157, "bader_charge_e": 2.69, "mean_born_charge_e": 5.37, "shift_against_O_pm_per_MV_per_cm": 0.99}, "O": {"coordination": 3.5, "bond_A": 2.166, "bader_charge_e": -1.35, "mean_born_charge_e": -2.68}}, "mean_stress_in_the_plane_GPa": 2.9, "anions'_mean_tetragonal_shift_along_a_b_c_A": [0.12, 0.02, 0.17], "vacancies'_and_guest_anions'_sites": [{"what": "anion vacancy", "bonded_sites": ["Ca", "Zr", "Zr", "Zr"], "nearest_dopant_A": 2.1, "nearest_vacancy_A": 5.7}, {"what": "anion vacancy", "bonded_sites": ["Zr", "Zr", "Zr", "Zr"], "nearest_dopant_A": 4.4, "nearest_vacancy_A": 5.7}], "effective_polar_frequency_per_cm": 254, "ions'_part_of_the_permittivity_33": {"linear": 24.2, "between fields of ±1 MV/cm": 24.2}}}, "monoclinic (P2₁/c)": {"orientation": "It has its long axis (when stress-free) along the film's normal and its twofold axis in the film's plane.", "mean_static_permittivity": {"r²SCAN+rVV10": 19.0, "r²SCAN": 19.5, "PBEsol": 19.8}, "static_permittivity_normal_to_the_film": {"r²SCAN+rVV10": 16.4, "r²SCAN": 16.8, "PBEsol": 17.0}, "static_permittivity's_principal_values": {"r²SCAN+rVV10": [16.2, 20.1, 20.6], "r²SCAN": [16.6, 20.7, 21.1], "PBEsol": [16.9, 20.9, 21.5]}, "mean_optical_permittivity": {"r²SCAN+rVV10": 4.75, "r²SCAN": 4.72, "PBEsol": 5.15}, "gap_eV": {"r²SCAN+rVV10": 3.84, "r²SCAN": 3.91, "PBEsol": 3.46, "HSE06": 4.97}, "lattice_constants_A": {"r²SCAN+rVV10": [5.221, 5.091, 5.346], "r²SCAN": [5.239, 5.101, 5.364], "PBEsol": [5.206, 5.079, 5.34]}, "no_value": {"LDA": "Its stress-free polar phase wasn't found, so the film has no plane."}, "what_explains_them_in_r²SCAN+rVV10": {"angles_deg": [98.2, 89.9, 90.0], "volume_per_cation_site_A3": 35.16, "density_g_per_cm3": 5.621, "by_element": {"Ca": {"coordination": 5.9, "bond_A": 2.26, "bader_charge_e": 1.56, "mean_born_charge_e": 2.48, "shift_against_O_pm_per_MV_per_cm": 0.51}, "Zr": {"coordination": 6.5, "bond_A": 2.132, "bader_charge_e": 2.67, "mean_born_charge_e": 5.24, "shift_against_O_pm_per_MV_per_cm": 0.48}, "O": {"coordination": 3.4, "bond_A": 2.138, "bader_charge_e": -1.34, "mean_born_charge_e": -2.62}}, "mean_stress_in_the_plane_GPa": -1.9, "vacancies'_and_guest_anions'_sites": [{"what": "anion vacancy", "bonded_sites": ["Ca", "Zr", "Zr"], "nearest_dopant_A": 2.0, "nearest_vacancy_A": 6.1}, {"what": "anion vacancy", "bonded_sites": ["Ca", "Zr", "Zr"], "nearest_dopant_A": 2.0, "nearest_vacancy_A": 6.1}], "effective_polar_frequency_per_cm": 348, "ions'_part_of_the_permittivity_33": {"linear": 11.8, "between fields of ±1 MV/cm": 11.8}}}}, "r²SCAN+rVV10_structure_of_the_polar_phase": {"cell_A": [[10.441, 0.0, 0.0], [0.0, 10.182, 0.0], [0.068, 0.146, 10.27]], "fractional_positions": {"Ca": "0.9912 0.9779 0.9820; 0.7596 0.5007 0.7557", "Zr": "0.9809 0.9952 0.4993; 0.9918 0.7489 0.7368; 0.0150 0.7542 0.2474; 0.9929 0.4781 0.0018; 0.9843 0.4908 0.5049; 0.0111 0.2555 0.7496; 0.0061 0.2661 0.2634; 0.7568 0.9941 0.7494; 0.7678 0.9919 0.2483; 0.7319 0.7576 0.0102; 0.7328 0.7615 0.5116; 0.7570 0.5036 0.2453; 0.7414 0.2515 0.0034; 0.7313 0.2571 0.4993; 0.4827 0.0003 0.0039; 0.4819 0.9917 0.5079; 0.4992 0.7601 0.7620; 0.5134 0.7584 0.2616; 0.5128 0.4955 0.0089; 0.5042 0.5033 0.4955; 0.5190 0.2665 0.7516; 0.5107 0.2527 0.2526; 0.2453 0.9890 0.7510; 0.2601 0.9877 0.2544; 0.2502 0.7537 0.0036; 0.2324 0.7558 0.5037; 0.2649 0.4920 0.7229; 0.2645 0.4940 0.2435; 0.2684 0.2624 0.9756; 0.2384 0.2520 0.4926", "O": "0.8439 0.8394 0.8629; 0.8773 0.8663 0.6215; 0.8603 0.8557 0.3750; 0.8791 0.8399 0.1278; 0.9524 0.5906 0.8425; 0.8566 0.6221 0.5889; 0.9219 0.5949 0.3269; 0.8306 0.5884 0.0702; 0.8839 0.3373 0.8866; 0.8878 0.3563 0.6220; 0.8618 0.3623 0.3791; 0.8853 0.3588 0.1344; 0.9220 0.0848 0.7977; 0.8105 0.0902 0.5658; 0.9292 0.0939 0.3256; 0.8342 0.0977 0.0851; 0.6029 0.8919 0.8793; 0.6235 0.8878 0.6316; 0.6115 0.8858 0.3820; 0.6330 0.8892 0.1292; 0.6098 0.6378 0.8847; 0.5852 0.6445 0.6191; 0.6616 0.6315 0.3773; 0.6044 0.6327 0.1343; 0.6189 0.3788 0.8833; 0.6329 0.3867 0.6172; 0.6098 0.3834 0.3685; 0.6414 0.3838 0.1254; 0.6705 0.1477 0.8370; 0.5663 0.1488 0.5881; 0.6752 0.1489 0.3300; 0.5728 0.1502 0.0870; 0.3568 0.8890 0.8830; 0.3744 0.8591 0.6310; 0.3620 0.8547 0.3797; 0.3908 0.8560 0.1271; 0.3341 0.6502 0.8285; 0.3429 0.6002 0.5676; 0.4223 0.5925 0.3256; 0.3472 0.5978 0.0823; 0.3816 0.3930 0.8643; 0.3843 0.3605 0.6188; 0.3590 0.3567 0.3650; 0.3939 0.3569 0.1162; 0.4055 0.1334 0.8539; 0.3162 0.0946 0.5902; 0.4214 0.0940 0.3400; 0.3102 0.0981 0.0899; 0.1194 0.8342 0.8630; 0.1239 0.8884 0.6207; 0.1101 0.8852 0.3748; 0.1430 0.8804 0.1264; 0.1072 0.6284 0.6193; 0.1737 0.6455 0.3447; 0.1001 0.6254 0.0930; 0.1341 0.3934 0.8641; 0.1362 0.3794 0.6139; 0.1116 0.3939 0.3692; 0.1356 0.3439 0.1145; 0.1547 0.1335 0.8593; 0.0714 0.1500 0.5779; 0.1709 0.1492 0.3267"}}, "notes_on_the_results": {"doubts": ["In every method the polar cell lies 41 to 42% of the way from the pure phase to the tetragonal phase, so its piezoelectric constants can be far from an undistorted one's.", "In every method the tetragonal cell has distorted with the cell's own period, and only 36 to 44% of the Hf and Zr that could have eight bonds keep them. That can halve its permittivity."]}, "run_times": ["one phase's search with PET-MAD, and its r²SCAN+rVV10 relaxations in our DFT code, 3 runs (94 atoms): 1,178 to 1,418 s each on 4 vCPUs (AMD EPYC).", "one phase's search with PET-MAD, and its r²SCAN+rVV10 relaxations in our DFT code, 3 runs (94 atoms): 2,084 to 2,587 s each on 8 vCPUs (AMD EPYC).", "one phase's r²SCAN+rVV10 relaxations in our DFT code as a clamped film, with starts and steps from PET-MAD, 3 runs (94 atoms): 136 to 371 s each on 8 vCPUs (AMD EPYC).", "r²SCAN+rVV10 relaxations and responses to fields and strains, for 3 phases, in our DFT code (94 atoms): 3,181 s on 16 vCPUs (Intel Xeon 6975P-C).", "the phases relaxed again in r²SCAN, in our DFT code, with steps from PET-MAD (94 atoms): 150 s on 8 vCPUs (AMD EPYC).", "r²SCAN relaxations and responses to fields and strains, for 3 phases, in our DFT code (94 atoms): 1,487 s on 16 vCPUs (Intel Xeon).", "the phases relaxed again in PBEsol, in our DFT code, with steps from PET-MAD (94 atoms): 121 s on 8 vCPUs (AMD EPYC).", "PBEsol relaxations and responses to fields and strains, for 3 phases, in our DFT code (94 atoms): 1,069 s on 16 vCPUs (AMD EPYC 9755).", "the phases relaxed again in LDA, in our DFT code, with steps from PET-MAD (94 atoms): 124 s on 8 vCPUs (AMD EPYC).", "HSE06 single points in our DFT code, with a search for lower electronic states (94 atoms): 24 s on one H100."]}